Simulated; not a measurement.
{"formula": "CoFePaO6", "space_group": "P4_2nm", "property": "relaxed structure and formation energy", "method": {"name": "r²SCAN+U (U = 2.3 eV on Co and 2.5 eV on Fe)", "program": "dft", "known_error": "On oxides and halides with a U in our tests, it missed measured formation enthalpies by 0.03 eV per atom and volumes by 1% on average."}, "notes": ["A learned potential took the relaxation's first steps, and DFT finished it. No distortion of lower symmetry was looked for, except any that an order of spins or orbitals brings, so the crystal may be unstable against one.", "The values with spin–orbit coupling rest on a further run, with no atom moved and the spins started along c. All the others leave it out. With Pa to Cm we haven't tested the coupling's effect on the formation energy against measurement, and it can differ much between functionals and between programs.", "The hull is built from a list of measured and predicted phases of these elements, in the same method. Most of those were relaxed by a learned potential and then loosely by DFT, which in a few left the potential's cell as it was.", "The energies of the metals with a U, and of O₂, F₂ and Cl₂, each have a shift that is fitted to measured formation enthalpies.", "A label such as O1 counts that element's sites, in the structure's order.", "Our list of phases has no other structure of this formula, so none was compared.", "Few compounds of Pa have been made, so a missing competing phase is likelier than usual.", "Protactinium has no stable isotope, so this crystal is radioactive.", "In our tests on oxides, the gap in r²SCAN with a U missed measured ones by 0.5 eV on average, and was about as often too wide as too narrow.", "r²SCAN+U can choose the wrong magnetic order, or give one to a crystal that really has none."], "caution": "Some of these results are doubtful; see the notes after them.", "values": {"formation_energy_eV_per_atom": -2.179, "energy_above_hull_meV_per_atom": 171, "band_gap_eV": 0.65, "gap_is_direct": false, "least_direct_gap_eV": 0.77, "density_g_per_cm3": 7.09, "volume_Å3_per_atom": 11.49, "magnetic_order": "ferromagnetic", "kind_of_order_is_decided_in_this_method": true, "net_moment_μB_per_formula_unit": 6.0, "formation_energy_with_spin_orbit_eV_per_atom": -2.195, "band_gap_with_spin_orbit_eV": 0.64, "dimensions_of_bonding": 3, "is_polar": true, "nearest_neighbours_Å": {"Co–O": 1.9, "Fe–O": 2.01, "Pa–O": 2.15}, "neighbours": {"Co": "6 O (2 at 1.90, 2 at 1.91 and 2 at 1.92 Å) [CoO₆ octahedron, angles 76 to 99°]", "Fe": "6 O (4 at 2.01 and 2 at 2.05 Å) [FeO₆ octahedron, angles 71 to 101°]", "Pa": "6 O (4 at 2.15 and 2 at 2.17 Å) [PaO₆ octahedron, angles 75 to 102°]", "O1": "1 Co at 1.90 Å, 1 Fe at 2.01 Å and 1 Pa at 2.15 Å", "O2": "1 Co at 1.92 Å, 1 Fe at 2.01 Å and 1 Pa at 2.15 Å", "O3": "1 Co at 1.91 Å, 1 Fe at 2.05 Å and 1 Pa at 2.17 Å"}, "shortest_distances_of_other_pairs_Å": {"Co–Pa": 3.11, "Co–Fe": 3.12, "Fe–Pa": 3.13}, "lowest_mixture_of_other_formulas": [{"formula": "Pa2O5", "space_group": "R-3m", "share_of_atoms": 0.389, "formation_energy_eV_per_atom": -3.954, "structure_is_from": "our own calculations"}, {"formula": "Fe2O3", "space_group": "R-3c", "share_of_atoms": 0.278, "formation_energy_eV_per_atom": -1.703, "structure_is_from": "the Materials Project"}, {"formula": "Co3O4", "space_group": "Fd-3m", "share_of_atoms": 0.259, "formation_energy_eV_per_atom": -1.309, "structure_is_from": "the Materials Project"}, {"formula": "O2", "share_of_atoms": 0.074}], "energy_above_that_mixture_meV_per_atom": 171}, "structure": {"cell": {"a": 4.7, "c": 9.365}, "sites": [["Co", "2a", 0, 0, 0], ["Fe", "2a", 0, 0, 0.3336], ["Pa", "2a", 0, 0, 0.6678], ["O", "4c", 0.1763, 0.1763, 0.1593], ["O", "4c", 0.1977, 0.1977, 0.8501], ["O", "4c", 0.2125, 0.2125, 0.492]], "relaxed_in": "r²SCAN+U (U = 2.3 eV on Co and 2.5 eV on Fe)", "before_relaxation": {"source": "a calculated one from the Alexandria database", "space_group": "P4_2nm", "cell": {"a": 4.748, "c": 9.409}, "sites": [["Co", "2a", 0, 0, 0], ["Fe", "2a", 0, 0, 0.3325], ["Pa", "2a", 0, 0, 0.6679], ["O", "4c", 0.177, 0.177, 0.1591], ["O", "4c", 0.197, 0.197, 0.849], ["O", "4c", 0.2127, 0.2127, 0.4936]]}}, "notes_on_the_results": {"notes": ["Through its 6 O, Co shares edges with 1 Fe and 1 Pa, and corners with 4 Fe and 4 Pa. Through its 6 O, Fe shares edges with 1 Co and 1 Pa, and corners with 4 Co and 4 Pa. Through its 6 O, Pa shares edges with 1 Co and 1 Fe, and corners with 4 Co and 4 Fe.", "The formation energy is relative to Co's fitted energy, Fe's fitted energy, tetragonal Pa and O₂'s fitted energy.", "Occupations of the d shells' natural orbitals, out of 1 for each spin, with U = 2.3 eV on Co and 2.5 eV on Fe: Co, majority 1.00 × 2, 0.99, 0.64, 0.62 and minority 0.99 × 2, 0.34, 0.32, 0.16; Fe, majority 1.00, 0.99 × 2, 0.98, 0.97 and minority 0.27, 0.25, 0.11, 0.10, 0.07.", "The electrons with a U may settle in several states, and this is the lowest that a search found in this cell.", "The band gap is indirect, from Z to A. Both edges of the gap belong to the majority spin. The least direct gap within one spin lies at Γ."]}, "run_times": {"relaxation_and_ground_state": ["The learned potential PET-OMat, first guess at the structure, which DFT may not use (18 atoms): 14 s on 4 vCPUs (AMD EPYC).", "r²SCAN+U single point, 34 runs (18 atoms): from 26 s (100 k-points, light settings) to 13 min (75 k-points, spin-polarised) on 4 vCPUs (Intel Xeon), summing to 81 min.", "r²SCAN+U single point, 17 runs (spin-polarised): from 40 s (18 atoms, 256 k-points) to 13 min (72 atoms, 64 k-points) on 16 vCPUs (Intel Xeon), summing to 33 min.", "r²SCAN+U search for the lowest filling of the orbitals, 5 runs (18 atoms, 18 k-points, spin-polarised, light settings): 26 s to 8.9 min each on 4 vCPUs (Intel Xeon), summing to 22 min.", "r²SCAN+U relaxation, 9 runs (spin-polarised): from 91 s (18 atoms, 100 k-points, 3 steps) to 39 min (72 atoms, 45 k-points, 10 steps) on 16 vCPUs (Intel Xeon), summing to 74 min.", "r²SCAN+U single point with band energies, 2 runs (18 atoms, 256 k-points, spin-polarised): 80 s (bands at 65 k-points) and 84 s (bands at 9 k-points) on 16 vCPUs (Intel Xeon).", "r²SCAN+U single point with band energies (18 atoms, 64 k-points, bands at 15 k-points, spin-polarised): 2.8 min on 4 vCPUs (Intel Xeon).", "r²SCAN+U+SOC single point with band energies (18 atoms, 64 k-points, bands at 15 k-points): 1.9 min on 16 vCPUs (Intel Xeon).", "Together these used 37 vCPU-hours."]}}